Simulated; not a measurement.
{"formula": "Mg6AgIn5", "space_group": "Cmmm", "property": "optical response and colour of a metal", "method": {"name": "r²SCAN", "program": "dft", "known_error": "In our tests on 21 metals, its reflectance near 633 nm missed the measured one by 4 percentage points in the median, but by 19 to 28 in copper, TiN and AuAl₂, and in an earlier test by 38 in VN."}, "notes": ["The spectrum is that of independent particles, without local fields or spin–orbit coupling. The free electrons' damping isn't calculated, but taken as 0.1 eV. The transitions between bands are smeared by 0.1 eV, and their lifetimes, which would smooth peaks and dips, are left out.", "A reflectance is a flat surface's at normal incidence, and the colour is that of its mirror reflection in daylight. They and ε are means over polarisations. The film is free-standing and has that mean ε, and the sunlight is AM1.5G. The sphere is far smaller than the wavelength, and a value for a range is a mean over photon energy.", "The lowest plasmon is taken as the first energy at which ε₁ rises through zero with an ε₂ under 2, or under 5 if that zero is sharp. The strongest peak of energy loss can lie far higher. Over 8 eV ε₁ often grazes zero, so the plasmon can be many eV wide, and another zero could have counted. Its energy hasn't been tested against measurement."], "values": {"unscreened_plasma_energy_of_free_electrons_eV": 7.94, "least_unscreened_plasma_energy_over_polarisations_eV": 7.65, "polarisation_of_plasmon_and_onset": "none, as they are those of the mean ε", "lowest_plasmon_eV": 11.35, "interband_onset_eV": null, "reflectance_percent": {"450 nm": 83, "550 nm": 83, "633 nm": 78, "650 nm": 77}, "permittivity_at_633_nm": {"ε1": -24, "ε2": 28}, "interband_ε2": {"0.5 eV": 83, "0.75 eV": 34, "1 eV": 16, "1.25 eV": 28, "1.5 eV": 29, "2 eV": 27, "3 eV": 6.3, "5 eV": 1.5}, "plasmonic_quality_−ε1/ε2_at_633_nm": 0.85, "colour_CIELAB": {"L*": 93, "a*": -2, "b*": -1, "C*": 2}, "sunlight_absorbed_by_an_opaque_piece_percent": 17, "daylight_through_a_10_nm_film_percent": 13, "width_of_hyperbolic_range_eV": 0.0, "absorption_of_a_small_sphere_in_water_um2_per_um3": {"400 to 700 nm": 6.3, "700 to 1350 nm": 2.7}, "mean_interband_ε2_from_800_to_2500_nm": 32}, "structure": {"cell": {"a": 4.484, "b": 13.483, "c": 8.678}, "sites": [["Mg", "4k", 0, 0, 0.2416], ["Mg", "8n", 0, 0.3355, 0.2405], ["Ag", "2b", 0.5, 0, 0], ["In", "2c", 0.5, 0, 0.5], ["In", "4i", 0, 0.1607, 0], ["In", "4j", 0, 0.1677, 0.5]], "relaxed_in": "r²SCAN", "starting_structure": "a calculated one from the Alexandria database"}, "ground_state": {"method": "r²SCAN", "program": "dft", "energy_above_hull_meV_per_atom": 14, "magnetic_order": "none"}, "notes_on_the_results": {"notes": ["The free electrons' plasma energy is 7.94 eV (8.4 along a, 7.8 along b and 7.7 along c). With the transitions between bands, the lowest plasmon lies at 11.35 eV, where the mean ε₁ rises through zero and ε₂, with the free electrons' part, is 0.26.", "Up to 8 eV, the mean ε₂ of the transitions between bands has a local peak of 33 at 1.4 eV. It is already over 1 at 0.3 eV, the lowest energy that is looked at, so no onset is given. A clear window, in which it stays under 1 just above the plasmon, is looked for only where the plasmon lies under 5 eV.", "At 633 nm, by axis, ε is −33 + 21i along a, −33 + 22i along b and −6.2 + 42i along c. Depending on the polarisation, it reflects 84% along a, 84% along b and 67% along c, a contrast of 17 points.", "Between 0.5 and 5 eV, a small sphere of it in water absorbs with its most prominent peak at 1.56 eV, where its cross-section for each volume is 5.3 μm² per μm³ and ε is −7.5 + 14i for the polarisation that absorbs most. By 5 eV that cross-section has risen further, to 137. The sphere's plasmon needs ε₁ near −3.5 and a small ε₂.", "From 1.72 eV to 1.88 eV, ε₁ is negative for one polarisation and positive for another. But to count as hyperbolic it has to be larger in size than ε₂ in both, and no such range is 0.05 eV wide. Within that stretch it comes nearest at 1.80 eV, where ε is −37 + 27i along a, −36 + 27i along b and 2.2 + 29i along c."]}, "run_times": {"this_property": ["r²SCAN single point with independent-particle optics (12 atoms, 240 k-points, 60-point k-mesh for the optics, 151 bands, k·p interpolation between the k-points): 2.6 min on 4 vCPUs (AMD EPYC)."]}}